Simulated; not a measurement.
{"formula": "TiIr2Cu", "space_group": "P4/mmm", "property": "magnetic ground state among collinear orders", "method": {"name": "r²SCAN", "program": "dft", "known_error": "On metals with no moment on V to Ni or in an f shell in our tests, it told rightly whether a magnet has a net moment or is an antiferromagnet in 4 of 7, gave moments to 7 of 18 that have no magnetic order, and made weak magnets' moments several times too large. Its competing phases and elements may have used any of our builds. Put on one zero, their energies agreed within 0.13 meV per atom in nine of ten, but about one magnetic run in fifty ended in another state."}, "notes": ["The moments are spins alone, and a site's is that within a sphere whose radius is about 0.4 of its atom's shortest bond.", "The values with spin–orbit coupling rest on a further run, with no atom moved and the spins started along c. All the others leave it out."], "caution": "Some of these results are doubtful; see the notes after them.", "values": {"magnetic_order": "ferromagnetic", "kind_of_order_is_decided_in_this_method": false, "net_moment_μB_per_formula_unit": 0.35, "magnetisation_T": 0.075, "site_moments_μB": {"Ti": -0.05, "Ir": 0.17, "Cu": 0.08}, "spin_polarisation_at_fermi_level_percent": -35, "with_spin_orbit": {"sizes_of_spin_moments_μB": {"Ir": 0.14}, "net_spin_moment_μB_per_formula_unit": 0.29}, "without_it_on_the_same_k_points": {"sizes_of_spin_moments_μB": {"Ir": 0.17}, "net_spin_moment_μB_per_formula_unit": 0.35}, "list_of_orders": [{"order": "parallel spins", "energy_meV_per_magnetic_atom": -1.8}, {"order": "parallel spins (0.1 μB on Ir)", "energy_meV_per_magnetic_atom": -1.1}, {"order": "no moments", "energy_meV_per_magnetic_atom": 0}]}, "structure": {"cell": {"a": 3.913, "c": 3.578}, "sites": [["Ti", "1a", 0, 0, 0], ["Ir", "2e", 0, 0.5, 0.5], ["Cu", "1c", 0.5, 0.5, 0]], "relaxed_in": "r²SCAN", "starting_structure": "a calculated one from the Alexandria database"}, "ground_state": {"method": "r²SCAN", "program": "dft", "energy_above_hull_meV_per_atom": 76}, "notes_on_the_results": {"notes": ["By their coarse meshes of k-points, the list's energies can be several meV off.", "The polarisation is averaged over about 0.1 eV, and is negative since it favours the minority spin.", "The magnetic order is undecided, since the lowest states are too close to rank with confidence. One of them has no moments, and the values are for another. DFT often gives a metal weak moments that the real one lacks, so this one's may not be real.", "This is the lowest state found from eight collinear starts. The list's distances and energies, per Ir, are from rougher runs with fewer k-points, on the structure relaxed from parallel spins. With the two compared states relaxed and with the full k-points, the best other state lies 1.8 meV per Ir higher."]}}